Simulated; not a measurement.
{"material": "amorphous Si₉₂Mg₈ oxynitride with 17% N", "nominal_atomic_percent": {"Mg": 2.89, "N": 10.86, "O": 53.03, "Si": 33.22}, "how_its_cells_were_made": "The learned potential PET-MAD-S 1.6 cooled 6 melts of about 101 atoms (starting temperature 4100 to 4500 K) at 90 to 98 K/ps, with its pressure corrected to DFT's, to 45% of their starting temperature, and then to 300 K in a few ps. VASP, in r²SCAN+rVV10 without spin, then relaxed each glass's atoms and volume at 0 K. Springs kept the hot anions from pairing. So fast a quench leaves more disorder than a real glass has, and the composition may really crystallise or unmix.", "cell": "Number 3 of 6. One cell's values scatter about the glass's.", "atoms_in_the_cell": {"Mg": 3, "N": 10, "O": 52, "Si": 32}, "structure": {"method": "A learned potential's quench, last relaxed in r²SCAN+rVV10 by our DFT code.", "cubic_cell_side_angstrom": 10.867, "positions_angstrom": {"Mg": [[0.66, 6.86, 4.8], [5.88, 4.63, 4.06], [1.24, 3.71, 7.23]], "N": [[0.5, 5.29, 8.31], [2.91, 4.21, 1.6], [7.95, 4.59, 4.53], [10.46, 3.23, 3.44], [1.78, 4.9, 4.12], [4.62, 2.98, 3.66], [2.74, 9.3, 6.43], [6.8, 8.32, 8.32], [5.19, 6.68, 10.16], [10.5, 0.46, 4.08]], "O": [[2.11, 10.35, 3.96], [7.1, 5.64, 8.5], [1.96, 0.12, 0.15], [6.2, 0.54, 9.74], [3.98, 5.81, 3.53], [0.57, 4.29, 0.0], [6.67, 8.81, 0.26], [3.62, 0.97, 5.43], [5.25, 2.75, 6.34], [10.63, 2.84, 8.53], [6.92, 9.48, 5.62], [2.07, 2.28, 3.19], [6.94, 3.1, 9.71], [3.79, 1.67, 1.21], [8.35, 2.25, 2.94], [10.36, 10.38, 10.33], [6.11, 0.87, 4.56], [4.57, 9.63, 4.39], [5.02, 7.96, 6.4], [2.94, 4.18, 6.35], [8.29, 1.17, 0.19], [1.46, 9.85, 8.72], [9.27, 7.09, 8.33], [2.68, 6.79, 5.6], [0.54, 10.83, 6.6], [0.99, 2.49, 5.57], [3.31, 6.96, 8.09], [1.88, 6.85, 2.14], [5.33, 10.46, 7.44], [8.42, 1.24, 8.52], [4.62, 4.61, 8.34], [1.22, 8.39, 10.86], [3.76, 0.89, 9.32], [4.89, 5.24, 5.69], [0.51, 9.21, 2.28], [7.78, 6.78, 6.19], [10.29, 6.96, 1.36], [6.67, 9.63, 2.91], [4.64, 9.3, 9.65], [0.27, 8.71, 4.81], [2.38, 2.72, 10.19], [10.38, 1.05, 1.56], [2.82, 5.34, 10.03], [8.35, 3.66, 7.57], [9.08, 4.57, 9.9], [9.54, 6.61, 3.87], [7.78, 7.39, 2.11], [9.54, 1.76, 6.26], [0.59, 7.93, 7.26], [8.77, 9.78, 1.46], [10.2, 5.94, 6.07], [8.75, 4.88, 2.03]], "Si": [[8.75, 5.92, 5.2], [0.58, 9.85, 3.78], [2.62, 5.5, 2.65], [1.04, 9.9, 10.24], [7.42, 8.91, 1.66], [7.73, 6.98, 7.84], [4.07, 5.98, 9.21], [9.44, 0.13, 0.63], [10.85, 1.1, 5.62], [4.89, 1.88, 4.94], [7.78, 4.29, 8.98], [4.53, 4.11, 6.85], [3.27, 5.35, 5.06], [5.81, 8.16, 9.88], [2.2, 4.17, 0.03], [7.42, 1.54, 9.77], [8.82, 3.81, 3.29], [3.46, 7.77, 6.71], [0.77, 7.86, 1.44], [2.99, 1.31, 10.69], [3.26, 10.28, 5.08], [6.12, 10.12, 4.34], [9.25, 2.34, 7.72], [9.91, 1.65, 2.98], [3.47, 2.73, 2.43], [9.07, 6.45, 2.28], [6.07, 9.08, 6.96], [1.22, 9.45, 7.17], [10.62, 6.58, 7.61], [4.95, 10.74, 9.0], [10.62, 4.34, 9.47], [1.14, 3.28, 4.06]]}}, "density": {"method": "The volume that VASP's r²SCAN+rVV10 gave after the learned potential's quench.", "known_error": "It was 4% from the measured density (root mean square) in 45 oxide glasses and dense films.", "g_per_cm3": 2.52}, "thermal_conductivity": {"method": "Calculated by the harmonic theory of Allen and Feldman, in r²SCAN+rVV10 without spin, by our plane-wave PAW DFT code. That relaxed the cell's atoms again at its volume, to 0.003 eV/Å, and found its force constants by perturbation theory, at 500 eV and Γ. They were interpolated to 4×4×4 wavevectors, with the long-ranged forces of the Born charges. A mode's diffusivity sums its couplings to the others by the heat flux, and we gave that sum's delta function a Gaussian's standard deviation of 1.6 meV, which is four spacings of the lower half of the modes. The modes have Bose–Einstein statistics, and the structure is frozen at every temperature. Anharmonicity, the long free paths of sound waves, any electrons' heat and a film's interfaces are left out.", "known_error": "It usually reads low, and it failed its check on films. For about 55 bulk oxide glasses at room temperature, it gave a median 0.8 of the measured value, and 0.65 to 1.1 for eight in ten. About a quarter of those were measured as diffusivities, which we multiplied by our own heat capacities. For 19 oxide and nitride films the median was 0.8 too, but that range was 0.5 to 1.6, and it predicted the changes between one laboratory's films no better than assuming none. In–Zn and In–Ga–Zn oxides read 0.45 to 0.75, and no oxide of Hf or Zr could be checked. Other temperatures are nearly unchecked, and the cold values can be much lower still, as Si₃N₄'s was at 100 K.", "at_300_k_w_per_m_k": 0.951, "along_x_y_and_z_at_300_k_w_per_m_k": [0.839, 1.1, 0.913], "by_temperature_w_per_m_k": {"100 K": 0.433, "150 K": 0.629, "200 K": 0.77, "250 K": 0.873, "300 K": 0.951, "400 K": 1.06, "500 K": 1.13, "600 K": 1.17}}, "dielectric_response": {"method": "Perturbation theory in r²SCAN+rVV10 by our DFT code, on a shifted 2×2×2 mesh, with the ions' part from the harmonic modes at Γ. One soft mode can dominate that part in a cell.", "known_error": "These weren't themselves checked against measurements. In 356 oxide cells both constants were a median 2% above those of a method in VASP, whose static constant erred by about 25% against measured oxides. That one was 1.6 to 1.8 times too high for five of nine films with much La or Zr, and only 0.4 to 0.6 of the four highest measured constants, those of Nb₂O₅, SrTa₂O₆, LaLuO₃ and a bismuth borate.", "electronic_dielectric_constant": 2.5, "static_dielectric_constant": 4.92, "mean_born_charges_e": {"Mg": 2.01, "N": -1.97, "O": -1.68, "Si": 3.16}}, "run_times": ["r²SCAN+rVV10 relaxation, perturbation theory with a field and Allen–Feldman sums in our DFT code (97 atoms): 358 s on 16 vCPUs (AMD EPYC)."]}